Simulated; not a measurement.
{"film": "amorphous In–Ga–Zn oxide (In:Ga:Zn = 1:3:2)", "defect": "one added H", "series": "Added H atoms in amorphous In–Ga–Zn oxide (In:Ga:Zn = 1:3:2), from site to site", "method": "Plane-wave PAW DFT in our DFT code, at the one k-point (¼, ¼, ¼) and at the film's own fixed lattice. r²SCAN found the structures, with the middle of a smooth cutoff at 330 eV in the searches and then at 540 eV. HSE06, DD-PBE0 and HISS are single points at those structures, at 510 eV. DD-PBE0 has 1/ε∞ = 0.294 of exact exchange, by the film's calculated ε∞, and HISS is a double range-separated hybrid. An even number of electrons was relaxed without spin, and then tested for a lower magnetic state in r²SCAN, but in the hybrids only at saddles with a narrow gap. \"HSE06, relaxed\" is no single point, but has each structure converged again in HSE06. At each charge DFT relaxed starting structures about the site, and for a full shell that stayed there a learned potential proposed more. The lowest form at the site was taken, which needn't be the lowest in the cell. Where hops were searched, it then settled, step by step, into any lower minimum that it reaches with its electrons kept, either over less than 0.2 eV or, if that minimum is no hop away, by a way no higher than its lowest hop. Values are for the settled form unless they say otherwise. H was searched throughout one sphere, of radius 3.5 Å about an O, so its forms lie at different places. At +1 it's a hydroxyl. At −1 it was searched as H⁻ on metal, and separately as a hydroxyl beside two electrons that metals trap within 4.2 Å of the H, and a level takes the lower of those in each method unless it says otherwise. That second search mostly began by drawing two metals together as the O between them made way. It had no learned potential, hops or settling, so how fast its form arises is unknown, and charge 0 wasn't started from it. A formation energy has the Fermi level at the conduction edge, counts O from ½O₂ and H from ½H₂ at rest, and has Kumagai and Oba's correction for a charge's images. A level (q/q′) is the Fermi level at which those charges tie. Levels are counted from the same method's conduction edge in the perfect cell, with its atoms at rest, so a negative one is in the gap and a positive one in the band. That edge is at Γ, from a 2×2×2 mesh. Electrons that spread over more than a quarter of the atoms are the band's, and give no value. Atoms' shares and charges, lengths and harmonic wavenumbers are r²SCAN's. A free energy adds the ideal gas and three modes for each atom that comes or goes, and no other change in the film's vibrations or edges. To see whether the glass itself had relaxed, each full shell's form was undone, with any missing O put back in the best of up to 25 holes. A form one hop away wasn't, and may include such a gain. It's the end of one of the lowest few hops, and others may end lower. In, Ga and Zn count as bonded to O within 2.65, 2.35 and 2.5 Å, and to H within 2.45, 2.2 and 2.25. A bond to O is broken or made if it passes that by 0.15 Å on both sides. Coordinates are in Å from the O, the vacant site, the H or the middle of two H.", "film's_making": "The film is modelled by 8 cubic, periodic and stoichiometric cells of 168 atoms, with no surface and no hydrogen of their own. A learned potential cooled each from a melt, at 10 K/ps from 1,900 to 700 K, at no pressure. r²SCAN relaxed the cells to zero pressure, though a cube keeps a shear stress of about 1 GPa, and aged them: it put a vacancy (neutral, and +2) or a proton at each O, or a hydride beside each metal atom, relaxed, undid that and relaxed again, and kept any form that was over 0.04 eV lower with no O–O or metal–metal bond. A wider search can still find lower ones. A sputtered or ALD film isn't made so, and its structure may differ.", "known_errors": "At 34 sites r²SCAN's search was repeated with twice the effort and another seed. Of their 60 forms, 49 kept their energy within 0.05 eV. Seven came out lower, by up to 0.4 eV (about 30% of r²SCAN's gap), and four higher, by up to 0.75. Forms in five compositions were relaxed again in cells eight times as large, in r²SCAN at the lower cutoff and with no new search. Some bare vacancies then gave their electrons to the band, and fell by 0.4 to 1.5 eV (30% of r²SCAN's gap or more), so the small cell can hold forms that a film wouldn't. They were all three neutral ones whose filled level lay within 0.3 eV of the conduction edge, three of 13 from there to 0.7, and seven of nine at +1 within 0.6, but none of 13 deeper forms. With electrons kept at the defect, 39 levels moved by 0.05 eV (root mean square; 4% of that gap), and 81 formation energies by 0.06, but 20 others, in which more than five atoms move over 0.5 Å, by 0.18 (15%). At the same structures, 16 r²SCAN levels differed in VASP by 0.04 eV, and 40 formation energies by 0.07 (root mean squares; 3 and 5% of the gap). From each method's conduction edge, 29 levels lay on average 0.57 eV higher in r²SCAN than in the RPA with G₀W₀'s edge, and 0.40 higher in HSE06 (19 and 14% of G₀W₀'s gap). DD-PBE0's and HISS's differed from the RPA's by 2 and 5% of it (root mean squares), though their gaps are 17% wider. Those tests were made before the hydroxyl was searched at −1. With about twice the starts its energy stayed within 0.05 eV at 17 of 24 sites, fell at six, by up to 0.3 eV (about 25% of r²SCAN's gap), and rose at one, by 0.4. A site then also starts from the whole cell's other minima, which lowered about one in eight, by a median of 0.3 eV and up to 1.2. Others may be missed by as much. In cells eight times as large, 20 forms with two electrons trapped beside one H were relaxed again too. Five of the nine whose filled level lay over r²SCAN's conduction edge or within 0.3 eV of it gave them to the band, but none of 11 deeper ones. With their electrons kept, their levels moved by 0.05 eV (root mean square; 3% of r²SCAN's gap). With the hydroxyl, 13 r²SCAN levels differed in VASP by 0.02 eV (2% of the gap), and 11 lay on average 0.57 eV over the RPA's, HSE06's 0.36 over, DD-PBE0's 0.04 under and HISS's 0.06 over (19, 12, 1 and 2% of G₀W₀'s gap). The correction for images puts its whole charge at the H, which by a model of two point charges lowers its level by about 0.02 eV.", "lab_check": "We found no measured thermodynamic level or formation energy of this defect in an amorphous film, so those and their trends with composition are unchecked. r²SCAN and HSE06 make H a shallow donor in crystalline ZnO, In₂O₃ and β-Ga₂O₃, as H or muonium is observed to be, while DD-PBE0 and HISS put its (+1/−1) level 0.3 eV under β-Ga₂O₃'s conduction edge. In dense amorphous InGaZnO₄ each method makes the lowest H⁺ stabler than the lowest H⁻ up to the conduction edge, in all eight cells, and in HSE06 no neutral atom was stable at any of 58 sites, as measured carriers and muons imply. A hydroxyl beside two trapped electrons, which was searched after that check, is stabler than the cell's lowest H⁺ at the edge in one of them in DD-PBE0 and HISS, and in none in r²SCAN or HSE06. With no bar set, H⁻'s filled level there (at the 50 or so sites where it stood out from the valence band) was on average 27% shallower in HSE06 than a measured state that grows with H but may be OH's, and 3 to 6% deeper in HISS and DD-PBE0. Five of hydrogen's harmonic wavenumbers in crystalline ZnO and In₂O₃ were 5.3% from measured ones in r²SCAN (root mean square, with the stretches' anharmonicity taken out), which just misses our bar of 5%. HSE06's gap of amorphous InGaZnO₄ is 21% under measured ones, and DD-PBE0's and HISS's are 8 to 9% over.", "cell": {"atoms": "In12 Ga36 Zn24 O96", "side_Å": 12.89, "film's_density_g/cm³": 5.48}, "site": "cell 5, site 123, an O that was chosen at random, apart from its cell's others", "cell's_gap_eV": {"r²SCAN": 1.63, "HSE06": 2.81, "DD-PBE0": 3.96, "HISS": 3.77, "HSE06, relaxed": 2.85}, "calculated_static_permittivity_in_the_correction": 11.3, "charges": [{"charge": "+1", "starting_structures": "60, of which 10 went to another place or bonding", "hydrogen_is": "a hydroxyl", "hydrogen": [{"nearest_O_Å": 0.985, "next_O_Å": 2.14, "between_those_O_Å": 3.1, "nearest_O's_metals": "Ga at 2.01 Å (5 O), Zn at 2.14 Å (4 O), In at 2.33 Å (6 O)", "Bader_charge_e": 0.62}], "from_the_chosen_site_Å": 3.46, "film's_change": {"furthest_move": "O by 0.96 Å", "move_over_0.5_Å": "4 O", "bonds_broken": "1 In–O, 1 Ga–O and 1 Zn–O", "bonds_made": "1 Ga–O"}, "atoms_within_3.5_Å_xyz": "H 0.00 0.00 0.00; O -0.22 -0.91 0.30; O 0.47 2.08 -0.06; Ga 1.43 -1.94 0.80; O 2.23 -1.23 -0.89; Zn -0.96 -1.11 2.30; In -1.54 -1.85 -1.37; O -1.78 0.08 -2.24; O -3.07 1.00 0.39; O 2.62 -1.00 1.88; Ga -0.26 3.12 1.30; Ga 1.96 2.58 -1.00; O -0.05 -1.78 -2.95; O 0.18 -2.65 2.19", "H's_wavenumbers_cm⁻¹": [3417, 1006, 906], "formation_energy_eV": {"r²SCAN": -0.32, "HSE06": -0.04, "DD-PBE0": 0.47, "HISS": 0.44, "HSE06, relaxed": -0.01}, "of_which_the_images'_correction_in_r²SCAN_eV": 0.11, "a_lower_form_one_hop_away": {"hop": "the proton moves to another O", "barrier_in_r²SCAN_eV": 0.32, "formation_energy_eV": {"r²SCAN": -0.51, "HSE06": -0.25, "DD-PBE0": 0.25, "HISS": 0.2, "HSE06, relaxed": -0.22}}, "to_add_for_a_free_energy_eV": {"for its H, against 0.05 bar of H₂": {"100 °C": 0.45}}}, {"charge": "0", "searched_without": "any start from the hydroxyl beside trapped electrons, which with one electron may be a form too, and the lowest", "starting_structures": "2, of which 1 gave electrons to the conduction band", "hydrogen_is": "H on metal", "hydrogen": [{"nearest_O_Å": 2.21, "its_metals": "Zn at 1.94 Å (4 O), In at 2.17 Å (5 O)", "Bader_charge_e": -0.13}], "from_the_chosen_site_Å": 3.16, "film's_change": {"furthest_move": "O by 0.88 Å", "move_over_0.5_Å": "1 O", "bonds_broken": "1 In–O"}, "formation_energy_eV": {"r²SCAN": 2.38, "HSE06": 2.63, "DD-PBE0": 2.68, "HISS": 2.85}}, {"charge": "−1", "searched_as": "H⁻ on metal", "starting_structures": "45, of which 18 went to another place or bonding and 1 gave electrons to the conduction band", "hydrogen_is": "H on metal", "hydrogen": [{"nearest_O_Å": 2.332, "its_metals": "Ga at 1.88 Å (5 O), In at 1.89 Å (5 O), Zn at 1.96 Å (4 O)", "Bader_charge_e": -0.48}], "from_the_chosen_site_Å": 2.96, "film's_change": {"furthest_move": "O by 0.97 Å", "move_over_0.5_Å": "3 O", "bonds_broken": "1 In–O", "bonds_made": "1 Ga–O and 1 Zn–O"}, "atoms_within_3.5_Å_xyz": "H 0.00 0.00 0.00; Ga 1.15 1.05 1.06; In -1.22 1.19 -0.80; Zn 0.61 -1.84 -0.24; O 1.93 -0.78 1.05; O -0.30 2.28 0.82; O -1.36 -1.06 -1.76; O 1.40 -1.08 -2.00; O 2.00 1.75 -0.69; O -1.10 -2.44 0.65; O 0.15 0.48 2.84; O -0.10 1.17 -2.72; Ga 2.30 0.55 -2.04; O -3.05 0.77 0.34; Ga -0.24 -0.66 -3.22; Zn -1.11 2.01 2.52; Ga -2.06 -2.56 -0.97; Zn 1.38 -1.14 2.97", "H's_wavenumbers_cm⁻¹": [1430, 1153, 619], "highest_filled_Kohn–Sham_level_with_over_8%_on_H,_where_near_or_over_the_valence_edge_eV": {"r²SCAN": -1.13, "HSE06": -2.05, "DD-PBE0": -3.13, "HISS": -2.84, "HSE06, relaxed": -2.23}, "formation_energy_eV": {"r²SCAN": 1.4, "HSE06": 1.25, "DD-PBE0": 0.81, "HISS": 1.05, "HSE06, relaxed": 1.18}, "of_which_the_images'_correction_in_r²SCAN_eV": 0.13, "to_add_for_a_free_energy_eV": {"for its H, against 0.05 bar of H₂": {"100 °C": 0.31}}}, {"charge": "−1", "searched_as": "a hydroxyl beside two trapped electrons", "starting_structures": "86, of which 20 gave electrons to the conduction band, 20 went to another place or bonding and 6 trapped their charge elsewhere in the film", "hydrogen_is": "a hydroxyl", "hydrogen": [{"nearest_O_Å": 0.966, "next_O_Å": 2.2, "between_those_O_Å": 2.92, "nearest_O's_metals": "Ga at 1.89 Å (4 O), Zn at 2.19 Å (5 O)", "Bader_charge_e": 0.57}], "trapped_electrons": {"of_the_highest_filled_level": "Ga with 3 O has 23% (and gains 0.82 e), Ga with 4 O has 15% (and gains 0.42 e)", "closest_of_those_metals": "Ga–Ga at 2.45 Å, against 3.51 in the perfect film"}, "from_the_chosen_site_Å": 3.21, "film's_change": {"furthest_move": "O by 2.29 Å", "move_over_0.5_Å": "2 O and 1 Ga", "bonds_broken": "4 Ga–O", "bonds_made": "1 Zn–O"}, "atoms_within_3.5_Å_xyz": "H 0.00 0.00 0.00; O 0.77 0.36 -0.46; O -1.83 -0.93 -0.79; Ga 1.58 1.77 0.51; Zn 0.10 1.59 -2.14; Ga -0.92 -1.31 -2.37; O -1.49 2.24 -1.11; O -0.21 -2.39 1.76; O 2.21 -2.19 0.27; In -3.05 0.67 -0.29; O -0.09 -2.77 -1.58; In -1.43 -2.85 0.14; O 0.03 -0.05 -3.22; O 2.80 0.48 1.63; Ga 3.29 -0.69 0.30; O 1.10 3.02 -1.03; Ga 0.07 2.63 2.25", "H's_wavenumbers_cm⁻¹": [3738, 859, 574], "trapped_electrons'_Kohn–Sham_level_eV": {"r²SCAN": -1.01, "HSE06": -1.74, "DD-PBE0": -2.77, "HISS": -2.4, "HSE06, relaxed": -1.78}, "formation_energy_eV": {"r²SCAN": 1.03, "HSE06": 0.77, "DD-PBE0": 0.31, "HISS": 0.47, "HSE06, relaxed": 0.74}, "of_which_the_images'_correction_in_r²SCAN_eV": 0.12, "to_add_for_a_free_energy_eV": {"for its H, against 0.05 bar of H₂": {"100 °C": 0.43}}, "relaxed_at_+1,_in_r²SCAN_at_the_lower_cutoff": {"over_the_form_given_at_+1_eV": -0.14, "film's_furthest_atom_from_its_first_place_Å": 0.77}}], "level_(+1/−1)_from_the_conduction_edge_eV": {"r²SCAN": 0.67, "HSE06": 0.4, "DD-PBE0": -0.08, "HISS": 0.01, "HSE06, relaxed": 0.37}, "that_level_with_each_form_at_−1_eV": {"searched as H⁻ on metal": {"r²SCAN": 0.86, "HSE06": 0.65, "DD-PBE0": 0.17, "HISS": 0.3, "HSE06, relaxed": 0.6}, "searched as a hydroxyl beside two trapped electrons": {"r²SCAN": 0.67, "HSE06": 0.4, "DD-PBE0": -0.08, "HISS": 0.01, "HSE06, relaxed": 0.37}}, "that_level_with_the_lower_forms_one_hop_away_eV": {"r²SCAN": 0.77, "HSE06": 0.51, "DD-PBE0": 0.03, "HISS": 0.13, "HSE06, relaxed": 0.48}, "stable_charge_at_the_conduction_edge,_before_any_hop": {"r²SCAN": "+1", "HSE06": "+1", "DD-PBE0": "−1", "HISS": "+1", "HSE06, relaxed": "+1"}, "those_methods_agree_on_it": false, "notes": ["At charge 0, in relaxed HSE06, the electrons lie in the conduction band, so there is no value.", "At charge 0, the program warns of gap_may_close in relaxed HSE06.", "At charge 0, relaxing in HSE06 led to another structure, with a move of 2.5 Å, so that has no value.", "In DD-PBE0, the other charge is the stable one after that hop.", "In the second form at −1, the film doesn't go back once the defect is undone, but in r²SCAN stays 2.14 eV over where it began."], "note_on_the_runs": "A run of rough relaxations has up to four, with the time of all and the steps of the longest.", "run_times": ["rough r²SCAN relaxations of a search, in our DFT code, 32 runs (168 to 169 atoms): 69 to 517 s each on 8 vCPUs (AMD EPYC, Intel Xeon).", "relaxations with a learned potential, and not DFT, 2 runs (169 atoms): 3 to 5 s each on one shared H100.", "rough r²SCAN relaxations of a search, in our DFT code, 24 runs (168 to 169 atoms): 188 to 2,561 s each on 4 vCPUs (AMD EPYC, Intel Xeon).", "r²SCAN relaxation and single point, in our DFT code, 8 runs (168 to 169 atoms): 192 to 559 s each on 8 vCPUs (AMD EPYC, Intel Xeon).", "single points in HSE06, DD-PBE0, HISS, with the search for lower states, in our DFT code, 4 runs (168 to 169 atoms): 42 to 77 s each on one H200.", "HSE06 relaxation and single point, in our DFT code, 4 runs (168 to 169 atoms): 25 to 58 s each on one H200.", "r²SCAN force constants by finite differences, in our DFT code, 3 runs (169 atoms): 201 to 1,343 s each on 8 vCPUs (AMD EPYC, Intel Xeon).", "the molecule H₂ in each method, in our DFT code (2 atoms): 68 s on one H200.", "single points in HSE06, DD-PBE0, HISS, with the search for lower states, in our DFT code (169 atoms): 54 s on one H100.", "HSE06 relaxation and single point, in our DFT code (169 atoms): 27 s on one H100.", "single points in r²SCAN, HSE06, DD-PBE0, HISS, with the search for lower states, in our DFT code (168 atoms): 118 s on one H200.", "single points in HSE06, with the search for lower states, in our DFT code (168 atoms): 45 s on one H100."]}